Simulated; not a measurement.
{"formula": "ZnZrF6", "space_group": "Fm-3m", "property": "large polarons", "method": {"name": "r²SCAN, by Fröhlich's model and Feynman's solution of it, from the band masses, the Born charges and the vibrations at Γ", "program": "dft", "known_error": "In our tests on six simple semiconductors and halides, the electrons' coupling lay within 20% of the value that follows from measurements in five (listed by Devreese, arXiv:cond-mat/0004497) and was half of it in CuCl (whose measured phonon we took from memory), and holes, edges of d or f bands and compounds of Pb, Bi or Po weren't tested."}, "notes": ["Masses are in electron masses, at the polar phonons' energy from each band edge, and α is the Fröhlich coupling. The model leaves out short-range forces, which can trap a carrier whatever its α.", "The remaining notes are on the crystal's structure and ground state.", "The gap of a halide in r²SCAN is typically 25 to 35% too narrow, by our tests."], "caution": "Some of these results are doubtful; see the notes after them.", "values": {"electron_frohlich_coupling": null, "electron_polaron_binding_meV": null, "electron_polaron_mass_m_e": null, "hole_frohlich_coupling": null, "hole_polaron_binding_meV": null, "hole_polaron_mass_m_e": null, "mean_longitudinal_polar_phonon_meV": null}, "structure": {"cell": {"a": 8.054}, "sites": [["Zn", "4a", 0, 0, 0], ["Zr", "4b", 0.5, 0.5, 0.5], ["F", "24e", 0.2502, 0, 0]], "relaxed_in": "r²SCAN", "starting_structure": "a calculated one from the Materials Project"}, "ground_state": {"method": "r²SCAN", "program": "dft", "energy_above_hull_meV_per_atom": 19, "magnetic_order": "none"}, "notes_on_the_results": {"notes": ["A vibration at Γ is imaginary, at 31i cm⁻¹, so the crystal would distort. That vibration's kinetic energy is 100% F.", "ε∞ is 2.11. What follows is for the undistorted crystal, and leaves out any vibration that stays imaginary with the long wave's own field. By the others, 1/ε∞ − 1/ε₀, as a mean over directions, is 0.325. The longitudinal polar modes that screen most lie between 30 and 80 meV. Of all this, only ε∞ counts as a value.", "Electrons, at L: the conductivity mass is 10, and α uses ⟨√m⟩² = 12. Summed over the polar modes, α is 18.67, and with a mean phonon of 53 meV the length √(ħ/2mω) is 2.4 Å. The polaron is bound by 2100 meV, and its mass is 53000. With the band's anisotropy, the coupling is taken to add to the polaron's mass as α = 23.20 would in a round band. By direction and band, the masses run from about 6.5 to 35 or more, so one mass stands for them only roughly. The polaron's binding and mass are unsure, since so strongly coupled a carrier may well trap itself and hop, which a large polaron's model doesn't describe. None of these numbers for the electrons counts as a value, since the crystal would distort.", "Holes, at L: the conductivity mass is 1.4, and α uses ⟨√m⟩² = 2.2, over 2 bands. Summed over the polar modes, α is 7.94, and with a mean phonon of 53 meV the length √(ħ/2mω) is 5.8 Å. The polaron is bound by 506 meV, and its mass is 28. The bands' mixing, which is left out, would make the polaron heavier. By direction and band, the masses run from about 0.65 to 32 or more, so one mass stands for them only roughly. The polaron's binding and mass are unsure, since so strongly coupled a carrier may well trap itself and hop, which a large polaron's model doesn't describe. None of these numbers for the holes counts as a value, since the crystal would distort."]}, "run_times": {"this_property": ["r²SCAN DFPT Γ-point phonons, permittivity and Born charges with their ground state (8 atoms, 4×4×4 k-mesh, further k-points of its own for the field's response): 27 s on 4 vCPUs (AMD EPYC).", "r²SCAN single point with band energies (8 atoms, 4×4×4 k-mesh, bands at 35 k-points): 7 s on 4 vCPUs (AMD EPYC).", "Together these used 2.3 vCPU-minutes."]}}